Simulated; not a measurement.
{"film": "amorphous In–Ga oxide (In:Ga = 1:2)", "defect": "an oxygen vacancy", "method": "Plane-wave PAW DFT in VASP 6.6.1, with the potentials In_d, Ga_d_GW, Zn, O and H, at 450 eV, in a periodic amorphous cell of about 72 metal atoms, made self-consistent at the one k-point (¼, ¼, ¼). Each run begins with a rough one in PBEsol, which in a charged cell gives a BRMIX warning, as it starts from neutral atoms. Every run is a single point at a structure that r²SCAN relaxed in our DFT code, in a cell that a learned potential had quenched. A defect's structure is a minimum from a search about one site. It needn't be the lowest there, nor its charge the stable one. The cell has one defect for about 100 O, and a uniform background cancels any charge. Its O are matched to the perfect film's by the least movement, which also names any vacant site, and a distance from the defect is from the nearest of that site and its H. The O K edge is the absorption of X-rays by one O's 1s electron, in the dipole approximation, as the mean of three polarisations. The cell is made self-consistent, without spin, with a whole 1s electron or half of one taken from that O and from the cell, in the meta-GGA r²SCAN or LAK. With that density held, the empty levels are found at four special k-points. A line's energy is its level, plus the cost in total energy of the whole hole in the same functional, plus one constant for each method, which puts crystalline ZnO's highest peak at 537.6 eV, the median of seven published spectra, which span 1.1 eV. Lines are Gaussians, 1 eV wide at half height, and there are no vibrations or excitations of a second electron. Everything is for 528 to 548 eV. The edge is where the cross-section first reaches 0.25 Mb, the mean energy is weighted by it, and a peak is a maximum that stands out by 3% of the highest. An initial-state shift is the depth of r²SCAN's 1s level with no hole, less the mean in the perfect cell. For that, the levels of the half of the atoms that lie furthest from the defect are aligned with the perfect cell's. The O is the hydroxyl's, or at a vacancy the one within 4 Å whose level the vacancy changes most, up or down. It's compared with the O at the same site of the perfect film. A film's spectrum would be the mean over all its O. In, Ga and Zn count as bonded to O within 2.65, 2.35 and 2.5 Å, and to H within 2.45, 2.2 and 2.25, and H to O within 1.3.", "film's_making": "The film is modelled by 8 cubic, periodic and stoichiometric cells of 180 atoms, with no surface and no hydrogen of their own. A learned potential cooled each from a melt, at 10 K/ps from 1,900 to 700 K, at no pressure. r²SCAN relaxed the cells to zero pressure, though a cube keeps a shear stress of about 1 GPa, and aged them: it put a vacancy (neutral, and +2) or a proton at each O, or a hydride beside each metal atom, relaxed, undid that and relaxed again, and kept any form that was over 0.04 eV lower with no O–O or metal–metal bond. A wider search can still find lower ones. A sputtered or ALD film isn't made so, and its structure may differ.", "known_errors": "At three sites in r²SCAN with a whole hole, a 3×3×3 mesh in place of the four k-points changed the cross-section by 1% on average, and moved the edge and peaks by at most 0.1 eV, though a faint peak can come or go. No larger cell was tried, and no second code has repeated a spectrum.", "lab_check": "Six measured peaks of crystalline β-Ga₂O₃, In₂O₃ and Mg(OH)₂ were compared with our nearest ones. On the scale that we had fixed beforehand, from the highest peaks of ZnO and MgO, r²SCAN's with a whole hole were 1.0 eV off on average, or 30% of the peaks' spacing, which misses our bar of 15%. That matched different peaks of MgO, so after seeing the spectra we set the scale here on ZnO alone. On it the miss is 0.5 eV (15%) with a whole hole in either functional, which is no fresh test. Half a hole does as well on the oxides, but gives no separate first peak in the hydroxide. The heights weren't checked, and we found no measured spectrum of a film like these or of a defect.", "series": "O K edges: oxygen vacancies in amorphous In–Ga oxide (In:Ga = 1:2)", "cell": {"name": "cell 2, site 166", "atoms_with_no_defect": "In24 Ga48 O108", "side_Å": 13.1, "film's_density_g/cm³": 5.82}, "charge": "0", "metals_about_the_vacant_site_in_the_perfect_film": "Ga4", "atoms_within_4_Å_of_the_defect_or_described_below,_by_their_numbers_in_this_cell,_xyz_in_Å": "the vacant site: 0.00 0.00 0.00; Ga 56: -1.14 0.51 -1.34; Ga 51: 0.32 2.05 -0.17; O 95: -0.75 -1.33 -1.58; Ga 48: -0.09 -1.11 1.96; Ga 55: 0.99 -1.89 -0.93; O 103: 1.15 0.29 2.11; O 113: 0.58 -2.37 0.81; O 74: 2.13 1.64 -0.32; O 88: -1.88 -0.89 1.95; O 168: -0.39 2.42 1.52; O 107: 2.75 -1.26 -0.40; O 82: -2.99 0.40 -0.87; O 118: 1.57 -0.26 -2.73; Ga 42: 3.14 0.36 0.51; Ga 43: -3.16 0.06 0.99; O 108: -1.17 1.10 -3.19; Ga 31: 0.60 1.82 3.09; O 140: 0.07 3.55 -1.31; In 12: 2.86 1.33 -2.35; Ga 50: -1.24 -1.92 -3.26", "O": "atom 95", "is": "the most changed O within 4 Å", "neighbours_(and_how_many_O_each_metal_has)": "Ga at 1.85 Å (4 O), Ga at 1.90 Å (3 O), Ga at 1.93 Å (4 O)", "from_the_defect_Å": 2.2, "in_the_perfect_film": "Ga at 1.79 Å (4 O), Ga at 1.89 Å (5 O), Ga at 2.00 Å (6 O)", "moved_from_there_Å": 0.31, "initial-state_shift_in_r²SCAN_eV": 0.53, "of_which_the_change_from_the_perfect_film_eV": 0.7, "absorption_in_the_perfect_film": {"cross-section_in_Mb_at_every_0.5_eV_from_528_eV": {"r²SCAN, whole hole": "0.00 0.00 0.00 0.00 0.00 0.00 0.01 0.05 0.11 0.22 0.33 0.46 0.78 1.27 1.39 0.97 0.68 0.70 0.73 0.77 0.89 0.89 0.72 0.62 0.63 0.68 0.71 0.68 0.57 0.47 0.39 0.33 0.30 0.29 0.30 0.32 0.33 0.31 0.30 0.32 0.34", "r²SCAN, half a hole": "0.00 0.00 0.00 0.00 0.00 0.01 0.03 0.07 0.12 0.18 0.23 0.31 0.53 0.99 1.33 1.14 0.88 0.81 0.77 0.89 1.02 0.98 0.87 0.80 0.86 0.93 0.95 0.91 0.84 0.69 0.52 0.40 0.36 0.36 0.38 0.41 0.39 0.34 0.35 0.38 0.39", "LAK, whole hole": "0.00 0.00 0.00 0.00 0.00 0.00 0.02 0.06 0.12 0.22 0.32 0.45 0.75 1.23 1.37 1.00 0.74 0.72 0.71 0.73 0.84 0.82 0.67 0.58 0.58 0.63 0.65 0.64 0.55 0.46 0.40 0.34 0.30 0.28 0.29 0.32 0.33 0.32 0.31 0.32 0.34"}, "peaks_in_eV_(and_Mb)": {"r²SCAN, whole hole": "534.8 (1.43), 538.2 (0.92), 541.1 (0.71)", "r²SCAN, half a hole": "535.0 (1.34), 538.1 (1.03), 540.9 (0.95), 545.5 (0.41)", "LAK, whole hole": "534.8 (1.40), 538.2 (0.86), 541.1 (0.65)"}, "edge_eV": {"r²SCAN, whole hole": 532.64, "r²SCAN, half a hole": 533.2, "LAK, whole hole": 532.63}, "mean_energy_eV": {"r²SCAN, whole hole": 538.81, "r²SCAN, half a hole": 539.3, "LAK, whole hole": 538.79}}, "absorption_with_the_defect": {"cross-section_in_Mb_at_every_0.5_eV_from_528_eV": {"r²SCAN, whole hole": "0.00 0.00 0.00 0.00 0.00 0.00 0.00 0.02 0.07 0.18 0.36 0.63 0.97 1.22 1.20 1.13 1.04 0.86 0.82 0.82 0.71 0.64 0.58 0.52 0.53 0.55 0.56 0.60 0.60 0.51 0.42 0.36 0.32 0.31 0.29 0.31 0.33 0.31 0.31 0.34 0.38", "r²SCAN, half a hole": "0.00 0.00 0.00 0.00 0.00 0.00 0.01 0.04 0.09 0.18 0.31 0.46 0.64 0.87 1.20 1.38 1.23 1.06 1.02 0.99 0.95 0.87 0.73 0.66 0.66 0.68 0.75 0.82 0.77 0.65 0.55 0.45 0.41 0.38 0.39 0.39 0.36 0.35 0.37 0.40 0.42", "LAK, whole hole": "0.00 0.00 0.00 0.00 0.00 0.00 0.00 0.02 0.08 0.19 0.38 0.66 0.98 1.17 1.13 1.11 1.06 0.90 0.84 0.76 0.64 0.58 0.53 0.47 0.50 0.53 0.54 0.57 0.58 0.49 0.41 0.36 0.32 0.30 0.28 0.30 0.31 0.31 0.32 0.34 0.37"}, "peaks_in_eV_(and_Mb)": {"r²SCAN, whole hole": "534.7 (1.24), 541.8 (0.61)", "r²SCAN, half a hole": "535.4 (1.38), 541.5 (0.83)", "LAK, whole hole": "534.6 (1.17), 541.8 (0.59)"}, "edge_eV": {"r²SCAN, whole hole": 532.72, "r²SCAN, half a hole": 532.8, "LAK, whole hole": 532.68}, "mean_energy_eV": {"r²SCAN, whole hole": 538.69, "r²SCAN, half a hole": 539.11, "LAK, whole hole": 538.66}}, "change_from_the_perfect_film_eV": {"edge": {"r²SCAN, whole hole": 0.08, "r²SCAN, half a hole": -0.4, "LAK, whole hole": 0.05}, "mean energy": {"r²SCAN, whole hole": -0.12, "r²SCAN, half a hole": -0.19, "LAK, whole hole": -0.13}}, "run_times": ["r²SCAN ground state, with core levels and field gradients, in VASP, 2 runs (179 to 180 atoms): 684 to 780 s each on 16 vCPUs (AMD EPYC).", "r²SCAN single point with a core hole, and its absorption at that density, in VASP, 2 runs (179 to 180 atoms): 3,050 to 3,578 s each on 16 vCPUs (AMD EPYC, Intel Xeon).", "r²SCAN single point with half a core hole, and its absorption at that density, in VASP, 2 runs (179 to 180 atoms): 2,557 to 5,732 s each on 16 vCPUs (AMD EPYC, Intel Xeon).", "LAK single point with a core hole, and its absorption at that density, in VASP, 2 runs (179 to 180 atoms): 2,652 to 3,232 s each on 16 vCPUs (AMD EPYC).", "LAK ground state, with core levels and field gradients, in VASP, 2 runs (179 to 180 atoms): 977 to 1,039 s each on 16 vCPUs (AMD EPYC)."]}